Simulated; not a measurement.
{"formula": "IrSbTe", "space_group": "P2_13", "property": "point defect", "of": {"defect": "I on Te's site"}, "method": {"name": "DD-RSH-CAM supercell at one k-point, with the atoms held where r²SCAN left them after a search in PBEsol, and corrected for its size", "program": "VASP 6.6.1, with our DFT code for the band gap and the permittivities, and pydefect 0.10.1 for the correction", "known_error": "Seventeen donors' levels were 0.19 eV from measured ones on average, but the six deeper than 0.1 eV were 0.4 off and the worst 1.7."}, "notes": ["Charges from +1 to −1 were calculated, in a supercell of 48 atoms whose images lie 11.2 Å apart. There, at one mean-value k-point, away from Γ, VASP relaxed eight defect structures with PBEsol, and then, with r²SCAN, the best at each charge that the defect held. A relaxation stops, often at its first step in the second functional, once it is predicted to gain under 4 meV more in the first or 8 meV in the second, and that gain is counted. One that runs out of steps may have up to 50 meV left. The size correction (after Kumagai and Oba) uses a static permittivity of 23.", "Only the nearest neighbours are listed, so longer bonds may be left out.", "A shallow level's depth isn't the hybrid's own, since the model takes its mass and permittivity from the study in r²SCAN."], "caution": "Some of these results are doubtful; see the notes after them.", "values": {"host_band_gap_eV": 1.04, "stable_charges": [1, 0], "further_charges_may_be_stable": true, "transition_levels": [{"charges": "+1/0", "above_valence_band_eV": 1.01, "below_conduction_band_eV": 0.03, "kind": "shallow donor"}]}, "structure": {"cell": {"a": 6.448}, "sites": [["Ir", "4a", 0.0021, 0.0021, 0.0021], ["Sb", "4a", 0.6268, 0.6268, 0.6268], ["Te", "4a", 0.3749, 0.3749, 0.3749]], "relaxed_in": "r²SCAN", "starting_structure": "a calculated one from the Materials Project"}, "ground_state": {"method": "r²SCAN", "program": "our DFT code", "energy_above_hull_meV_per_atom": 0, "magnetic_order": "none"}, "notes_on_the_results": {"notes": ["VASP then ran DD-RSH-CAM on two of the defect's structures and on the perfect cell, with the atoms held. Those are the states that were stable in r²SCAN or might become so, and the hybrid hasn't tested any other charge. The valence-band top is the perfect cell's highest level, moved by r²SCAN's step from its k-point to the true top, and the gap of 1.0 eV is DD-RSH-CAM's by our DFT code. These values leave out spin–orbit coupling, which narrows the ground state's gap by 0.03 eV. DD-RSH-CAM's share of exact exchange falls from 100% at short range to 6% at long range, which is the inverse of the crystal's electronic permittivity, and is half way between at 0.4 Å. Where a band edge is made of d levels whose shell isn't full, DD-RSH-CAM's gap can be far too wide: by 1 to 3 eV in the monoxides from MnO to NiO (Liu et al., 2020, J. Phys.: Condens. Matter 32, 015502). In our tests it is 0.7 eV too wide in TiO₂, whose shell is empty, and in LiCoO₂, whose cobalt has no moment, it is 6.5 eV where HSE06 gives 4.2.", "As the Fermi level rises through the gap, the defect's charge goes from +1 to 0. (+1/0) is shallow: no deeper state of its electron was found, and a hydrogen-like model with a calculated band mass of 1.1 free-electron masses binds it by roughly 0.028 eV. No negative state was found to be stable in the gap.", "Counting from the valence-band top, the study from r²SCAN's energies, in HSE06's gap of 1.3 eV, has (+1/0) shallow, about 0.028 eV from the conduction-band bottom by a hydrogen-like model.", "At a charge of +1, it has 3 Ir at 2.71 Å and 1 Sb at 2.92 Å, where Te had 3 Ir at 2.69 Å and 1 Sb at 2.81 Å.", "In DD-RSH-CAM some of the charge is in a band at a charge of 0, so that state is left out.", "This method can miss carriers that trap themselves on low-spin Co in its oxides, so it may miss one on Ir here, and a shallow level may in truth be deep. At a charge of −1 the extra electrons spread widely from each of the search's usual starting structures that settled in PBEsol, whose conduction band lies too low. So four distorted starting structures were relaxed again at a k-point where that band lies 0.11 eV higher. None gave a settled structure with those electrons localised in the gap. A DX centre isn't ruled out.", "These further numbers aren't settled. A state at a charge of 0 isn't counted, since some of the charge is in a band. If it is counted, then by DD-RSH-CAM's own states, at +1 and 0, (+1/0) lies 0.00 eV below the conduction-band bottom. The energy of so spread an electron depends on the cell. At its one k-point, the perfect crystal's lowest empty level lies 0.24 eV above the conduction-band bottom, and the electron gains up to 0.11 eV by exchange with itself.", "Another form of this crystal is 4 meV per atom lower, so this one may be unstable to a distortion that this supercell can't hold.", "The remaining notes are on the crystal's structure and ground state.", "Without spin–orbit coupling, a narrow gap in r²SCAN of a compound of Sb, Te, Hg or Tl can be too wide as well as too narrow."]}, "run_times": {"this_property": ["Our DFT code, r²SCAN DFPT permittivity and Born charges with their ground state (12 atoms, 5×5×5 k-mesh, further k-points of its own for the field's response): 26 s on 16 vCPUs (AMD EPYC).", "Our DFT code, RPA@r²SCAN dielectric matrix at one q-point with its ground state (12 atoms, 4 k-points, 1,118 empty bands, 150 eV screening cutoff): 27 s on 16 vCPUs (AMD EPYC).", "Our DFT code, DD-RSH-CAM single point (12 atoms, 54 k-points): 61 s on 16 vCPUs (AMD EPYC).", "Our DFT code, DD-RSH-CAM's screened stand-in single point with band energies (12 atoms, 54 k-points, bands at 3 k-points): 1.9 min on 16 vCPUs (AMD EPYC).", "Our DFT code, r²SCAN single point (12 atoms, 32 k-points): 9 s on 4 vCPUs (AMD EPYC).", "Our DFT code, HSE06 single point with band energies (12 atoms, 54 k-points, bands at 3 k-points): 92 s on 16 vCPUs (AMD EPYC).", "Our DFT code, r²SCAN single point with band energies (12 atoms, 5×5×5 k-mesh, bands at 4 k-points): 13 s on 4 vCPUs (AMD EPYC).", "Our DFT code, r²SCAN DFPT Γ-point phonons, permittivity and Born charges with their ground state (12 atoms, 5×5×5 k-mesh, further k-points of its own for the field's response): 53 s on 16 vCPUs (AMD EPYC).", "pydefect, finite-size charge corrections, 8 runs: 2 to 3 s each on 4 vCPUs, summing to 22 s.", "Its runs, timed or not, include those on the perfect crystal, and the semilocal search for the defect's structures."]}}